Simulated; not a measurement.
{"formula": "Ba2YInTe5", "space_group": "Cmc2_1", "property": "relaxed structure and ground state", "method": {"name": "r²SCAN", "program": "ABINIT 10.8.3", "in_general": "The crystal is relaxed with density functional theory in ABINIT, a plane-wave PAW code, using r²SCAN, a meta-GGA functional, with spin. DFT starts from a learned potential's guess (PET-MAD or PET-OMat) where that lies near the starting structure, and from the starting structure too where the guess goes far. A few collinear magnetic orders are tried wherever a moment survives, and the relaxation keeps the starting symmetry unless such an order lowers it. All this is at 0 K, for perfectly ordered crystals, without zero-point energy, spin–orbit coupling, a Hubbard U or long-range dispersion forces. ABINIT's PAW files are the JTH set, which was made with PBE.", "caveats": ["Spin–orbit coupling, which is left out, may narrow this gap. In our tests on 257 tellurides, pooled over methods from PBE and r²SCAN to hybrids and G₀W₀, it took 0.2 eV off the gap in the median, and up to 0.6."]}, "structure": {"cell": {"a": 4.573, "b": 20.532, "c": 14.333}, "sites": [["Ba", "4a", 0, 0.1196, 0], ["Ba", "4a", 0, 0.1298, 0.3658], ["Y", "4a", 0, 0.2089, 0.6625], ["In", "4a", 0, 0.4421, 0.2482], ["Te", "4a", 0, 0.0507, 0.6319], ["Te", "4a", 0, 0.2919, 0.02], ["Te", "4a", 0, 0.3097, 0.3145], ["Te", "4a", 0, 0.3546, 0.6804], ["Te", "4a", 0, 0.4968, 0.9181]], "relaxed_in": "r²SCAN", "starting_structure": "a measured one from the Crystallography Open Database", "before_relaxation": {"space_group": "Cmc2_1", "cell": {"a": 4.514, "b": 20.087, "c": 14.093}, "sites": [["Ba", "4a", 0, 0.119, 0], ["Ba", "4a", 0, 0.1306, 0.3666], ["Y", "4a", 0, 0.2092, 0.6642], ["In", "4a", 0, 0.4444, 0.2483], ["Te", "4a", 0, 0.0492, 0.6314], ["Te", "4a", 0, 0.292, 0.0205], ["Te", "4a", 0, 0.31, 0.3173], ["Te", "4a", 0, 0.3569, 0.6813], ["Te", "4a", 0, 0.4957, 0.9205]]}}, "values": {"volume_Å3_per_atom": 37.38, "density_g_per_cm3": 5.51, "formation_energy_eV_per_atom": -1.565, "band_gap_eV": 1.09, "least_direct_gap_eV": 1.09, "magnetic_order": "none"}, "measured": ["Measured at 153 K: a = 4.514 Å, b = 20.087 Å and c = 14.093 Å (Yin et al., Inorganic Chemistry, 2012; COD 4330894). The relaxed volume is 5.3% larger. In the measured cell, the relaxed fractional coordinates put every atom within 0.05 Å of its measured place."], "notes_on_the_results": {"notes": ["Relaxed Ba₂YInTe₅: space group Cmc2_1, 18 atoms in the primitive cell, 37.38 Å³ per atom, 5.51 g/cm³", "Neighbours: Ba1 and Ba2 have 8 Te at 3.49 to 4.15 Å. Y has 6 Te at 3.00 to 3.28 Å [YTe₆ octahedron, angles 85 to 96°]. In has 4 Te (1 at 2.74, 2 at 2.83 and 1 at 2.88 Å) [InTe₄, with angles of 98, 104, 108 and 120°]. Te1 has 2 In at 2.83 Å (108° apart), 1 Y at 3.28 Å and 2 Ba at 3.97 and 4.15 Å. Te2 has 2 Y at 3.07 Å (96° apart) and 3 Ba (1 at 3.55 and 2 at 3.56 Å). Te3 has 1 In at 2.88 Å, 2 Y at 3.18 Å and 3 Ba (1 at 3.77 and 2 at 3.79 Å). Te4 has 1 Y at 3.00 Å and 4 Ba (2 at 3.49 and 2 at 3.52 Å). Te5 has 1 In at 2.74 Å and 4 Ba (2 at 3.54 and 2 at 3.60 Å).", "Formation energy: −1.565 eV per atom, from bcc Ba (space group Im-3m), hcp Y (space group P6_3/mmc, ferromagnetic in r²SCAN, unlike the real metal; the moments lower it by about 40 meV per atom), fcc In (space group Fm-3m) and trigonal Te (space group P3_121).", "Magnetism: no moments survive from a start with parallel spins.", "Band gap (r²SCAN): 1.09 eV, direct, at Γ. Spin–orbit coupling, which is left out, may narrow this gap. In our tests on 257 tellurides, pooled over methods from PBE and r²SCAN to hybrids and G₀W₀, it took 0.2 eV off the gap in the median, and up to 0.6."]}, "run_times": {"this_calculation": ["ABINIT, r²SCAN single point (18 atoms, 10 k-points, spin-polarised, light settings): 9.8 min on 16 vCPUs (AMD EPYC).", "The learned potential PET-OMat, finite-difference Hessian to precondition DFT's relaxation, 2 runs (18 atoms): 13 to 15 s each on 4 vCPUs (AMD EPYC).", "ABINIT, r²SCAN relaxation, 2 runs (18 atoms): 30 min (40 k-points, 3 steps) and 91 min (10 k-points, 5 steps) on 16 vCPUs (Intel Xeon).", "ABINIT, r²SCAN single point with band energies (18 atoms, 20 k-points, bands at 30 k-points): 14 min on 16 vCPUs (AMD EPYC).", "Together these used 39 vCPU-hours."]}}